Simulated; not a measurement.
{"formula": "CuZnW2O8", "space_group": "P1", "property": "effective masses", "method": {"name": "r²SCAN without spin–orbit coupling or phonons, as the bare bands' conductivity masses, averaged over each edge's carriers at 300 K", "program": "The DFT code and BoltzTraP2 26.3.1", "known_error": "We have no test on magnets or on bands as narrow as its electrons' and holes', whose masses depend strongly on the functional, and whose real carriers often hop as small polarons."}, "notes": ["A carrier's mass is the harmonic mean over directions.", "The distance to the next band is the least at one k-point, among the states within 0.1 eV of the edge.", "Spin–orbit coupling on its heavy atoms can change the masses markedly.", "The moments are held in their order, which a real crystal may have lost at 300 K. Another order, even of nearly the same energy, can halve or double a heavy mass.", "Values are capped at 50 mₑ. A heavier mass is only rough, and the interpolation's noise can make it far too light.", "The remaining notes are on the crystal's structure and ground state.", "r²SCAN can choose the wrong magnetic order, or give one to a crystal that really has none."], "caution": "Some of these results are doubtful; see the notes after them.", "values": {"electron_mass_mₑ": 17, "electron_masses_by_direction_mₑ": {"at 6° from the normal to the bc plane": 7.4, "at 7° from [01−1]": 32, "at 6° from [011]": "over 50"}, "electron_density_of_states_mass_mₑ": 15, "effective_density_of_conduction_states_at_300_K_per_cm3": 1.4e+21, "distance_to_the_next_conduction_band_of_its_spin_eV": 1.51, "hole_mass_mₑ": 11, "hole_masses_by_direction_mₑ": {"at 15° from a": 5.4, "at 13° from [1−1−1]": 13, "at 11° from [01−1]": "over 50"}, "hole_density_of_states_mass_mₑ": 7.4, "effective_density_of_valence_states_at_300_K_per_cm3": 5.1e+20, "distance_to_the_next_valence_band_of_its_spin_eV": 0.35}, "structure": {"cell": {"a": 4.688, "b": 4.884, "c": 5.808, "alpha": 88.83, "beta": 85.09, "gamma": 88.15}, "sites": [["Cu", "1a", 0, 0, 0], ["Zn", "1a", 0.9919, 0.485, 0.6511], ["W", "1a", 0.4917, 0.5083, 0.1599], ["W", "1a", 0.5128, 0.0003, 0.5175], ["O", "1a", 0.2388, 0.149, 0.7252], ["O", "1a", 0.2492, 0.6704, 0.9769], ["O", "1a", 0.289, 0.6886, 0.4508], ["O", "1a", 0.2891, 0.2024, 0.2498], ["O", "1a", 0.7225, 0.3128, 0.4427], ["O", "1a", 0.7217, 0.8235, 0.2225], ["O", "1a", 0.7504, 0.8315, 0.6982], ["O", "1a", 0.7666, 0.3416, 0.9657]], "relaxed_in": "r²SCAN", "starting_structure": "a calculated one from the Materials Project"}, "ground_state": {"method": "r²SCAN", "program": "dft", "energy_above_hull_meV_per_atom": 8, "magnetic_order": "antiferromagnetic"}, "notes_on_the_results": {"notes": ["Electrons: 7.38 mₑ at 6° from the normal to the bc plane, 32.3 at 7° from [01−1] and 130 at 6° from [011], with a harmonic mean of 17.2. Their density-of-states mass, with all bands and valleys, is 14.5 mₑ. At the edge's own wavevector, the next band of its spin lies 1.96 eV higher. Among the states within 0.1 eV of the edge, that vertical distance falls to about 1.51 eV.", "Holes: 5.42 mₑ at 15° from a, 12.6 at 13° from [1−1−1] and 50 at 11° from [01−1], with a harmonic mean of 10.6. Their density-of-states mass, with all bands and valleys, is 7.44 mₑ. At the edge's own wavevector, the next band of its spin lies 0.49 eV lower. Among the states within 0.1 eV of the edge, that vertical distance falls to about 0.35 eV.", "The gap of these bands, 1.19 eV, is well under HSE06's, 3.60, but HSE06 can overstate the gaps of such compounds, so either may be the nearer.", "The magnetic cell is twice as large as the crystal's primitive cell. That folds the bands, so the next band can be the same one, brought from another wavevector.", "The remaining notes are on the crystal's structure and ground state.", "Without a U, the gap in r²SCAN of a compound with moments on an open d shell can be several times too narrow."]}, "run_times": {"this_property": ["r²SCAN single point with band energies, 5 runs (24 atoms, 144 k-points, spin-polarised): from 73 s (bands at 1 k-point) to 2.3 min (bands at 320 k-points) on 16 vCPUs (AMD EPYC), summing to 8.8 min.", "BoltzTraP2, band interpolation and Boltzmann transport (24 atoms, 6 bands, 313 irreducible k-points): 4 s on 4 vCPUs (Intel Xeon).", "Together these used 2.4 vCPU-hours."]}}